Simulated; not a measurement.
{"formula": "B6O", "space_group": "R-3m", "property": "core-level binding energy in X-ray photoemission", "of": {"line": "B 1s"}, "method": {"name": "HSE06 without the valence electrons' spin–orbit coupling, with a core electron taken out of one atom in a supercell of 112 atoms, and the valence electrons relaxed (ΔSCF)", "program": "dft", "known_error": "In our tests without moments, this calculation in HSE06 missed 25 measured lines of B to Ti by 0.45 eV on average, mostly on the low side."}, "notes": ["The hole leaves the supercell charged. The DFT code adds 0.40 eV for its periodic images, with the electrons' permittivity of 5.4 to 6.0 that it gives in r²SCAN.", "Counted from the valence band's top, an energy tells as much of that top as of the atom's charge, and a spectrum that is counted from the Fermi level would lie higher.", "The sites of B are numbered as the structure lists them, and a value without a site is the mean over its atoms.", "The energies are the calculation's own, with no measured line to set their scale. In the supercell, the DFT code's search for a lower state of the electrons was off. Satellites, vibrations and surfaces are left out.", "The remaining notes are on the crystal's structure and ground state.", "The gap in r²SCAN is typically 20 to 30% too narrow, by our tests."], "structure": {"cell": {"a": 5.372, "c": 12.28}, "sites": [["B", "18h", 0.1104, 0.8896, 0.3875], ["B", "18h", 0.1581, 0.8419, 0.1404], ["O", "6c", 0, 0, 0.122]], "relaxed_in": "r²SCAN", "starting_structure": "a measured one from the Crystallography Open Database"}, "values": {"binding_energy_from_the_valence_band_top_eV": 187.21, "binding_energy_from_the_valence_band_top_by_site_eV": {"B1": 186.3, "B2": 188.13}, "counted_from": "the valence band's top"}, "ground_state": {"method": "r²SCAN", "program": "dft", "energy_above_hull_meV_per_atom": 0, "magnetic_order": "none"}, "notes_on_the_results": {"notes": ["The same calculation in plain r²SCAN gives a mean of 187.96 eV. Part of that difference is the core's own, and alike in all of the element's crystals."]}, "run_times": {"this_property": ["HSE06 single point (14 atoms, 72 k-points): 8 s on 16 vCPUs (AMD EPYC).", "r²SCAN DFPT permittivity and Born charges with their ground state (14 atoms, 6×6×6 k-mesh, 6×6×6 k-mesh for the field's response in a reduced basis): 26 s on 16 vCPUs (AMD EPYC).", "pydefect, image-charge correction: 2 s on 4 vCPUs (AMD EPYC).", "HSE06 ΔSCF core-level binding energy from a ground state and a spin-polarised core-hole run, 2 runs (112 atoms, 9 k-points): 13 to 27 min each on 16 vCPUs.", "r²SCAN single point (14 atoms, 72 k-points): 3 s on 4 vCPUs (Intel Xeon).", "r²SCAN ΔSCF core-level binding energy from a ground state and a spin-polarised core-hole run, 2 runs (112 atoms, 9 k-points): 42 to 98 s each on 16 vCPUs.", "Together these used 11 vCPU-hours."]}}